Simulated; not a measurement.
{"formula": "NaCoF3", "space_group": "Pnma", "property": "phonon spectrum", "method": {"name": "harmonic phonons by finite displacements in r²SCAN+U", "program": "The DFT code for the forces and phonopy 4.13 for the interpolation, with our own scripts for the force constants and sums", "known_error": "In our tests of r²SCAN on magnetic insulators, mostly with a U, the highest optical frequency at Γ, without any longitudinal shift, was typically 1% from the measured one and at worst 35% (17 crystals), and the entropy, which lacks the spins' part, up to 22% too low (4)."}, "notes": ["The force constants are from frozen waves at 8 distinct wavevectors, on a superlattice that is at least 10 Å across.", "The LO–TO splitting is from Born charges and ε∞ found by perturbation theory with PBEsol+U, on the crystal as relaxed in PBEsol+U, with a U of 3.32 eV on Co, so the longitudinal modes and the highest frequency are less sure than the rest.", "The optical frequencies at Γ are without the shift of the longitudinal modes.", "The sums over the modes are given whether or not the crystal survives to each temperature, and leave out anharmonicity, thermal expansion and the spins' part.", "An instability between the calculated wavevectors could be missed, as could a weak one to a uniform strain.", "The Debye temperature is that of a Debye spectrum with the same mean frequency, and can lie far from the usual one, which rests on the sound waves.", "The dispersion's lines are in the reciprocal axes of the conventional cell, and run from Γ up to the wave that doubles the primitive cell. A point with * is interpolated, which is least sure for the lowest branches, and can make a real mode imaginary. At ζ = 0 the longitudinal modes have their shift for that direction.", "Wavevectors q are in the reciprocal axes of the conventional cell.", "The remaining notes are on the crystal's structure and ground state.", "In our tests on five chlorides and bromides, the gap in r²SCAN with a U was up to 1.5 eV too narrow. We have tested no fluoride, whose gap may be several eV too narrow.", "r²SCAN+U can choose the wrong magnetic order, or give one to a crystal that really has none."], "values": {"has_imaginary_modes": false, "highest_frequency_cm-1": 519, "optical_frequencies_at_gamma_cm-1": [75, 80, 103, 114, 117, 125, 132, 132, 139, 141, 141, 143, 154, 158, 159, 167, 168, 188, 191, 200, 201, 207, 212, 212, 220, 221, 226, 228, 231, 236, 250, 260, 261, 270, 275, 284, 284, 287, 289, 297, 302, 305, 312, 312, 314, 325, 327, 360, 404, 407, 416, 423, 424, 424, 455, 480, 503], "highest_longitudinal_frequency_at_gamma_cm-1": 519, "frequencies_at_zone_boundary_cm-1": {"q = (0, 1/2, 0)": [54, 54, 61, 61, 94, 94, 108, 108, 111, 111, 140, 140, 149, 149, 158, 158, 174, 174, 181, 181, 193, 193, 196, 196, 197, 197, 201, 201, 230, 230, 244, 244, 251, 251, 265, 265, 273, 273, 285, 285, 288, 288, 302, 302, 309, 309, 312, 312, 334, 334, 364, 364, 414, 414, 421, 421, 489, 489, 499, 499], "q = (1/2, 0, 1/2)": [68, 68, 87, 87, 102, 102, 111, 111, 125, 125, 132, 132, 141, 141, 148, 148, 157, 157, 163, 163, 174, 174, 174, 174, 176, 176, 208, 208, 236, 236, 238, 238, 253, 253, 256, 256, 268, 268, 290, 290, 306, 306, 311, 311, 318, 318, 319, 319, 366, 366, 405, 405, 418, 418, 421, 421, 458, 458, 478, 478], "q = (0, 0, 1/2)": [71, 71, 84, 84, 94, 94, 111, 111, 116, 116, 119, 119, 147, 147, 156, 156, 157, 157, 160, 160, 181, 181, 198, 198, 209, 209, 226, 226, 230, 230, 236, 236, 244, 244, 252, 252, 276, 276, 281, 281, 282, 282, 289, 289, 329, 329, 344, 344, 353, 353, 370, 370, 377, 377, 417, 417, 498, 498, 498, 498], "q = (1/2, 0, 0)": [72, 72, 83, 83, 98, 98, 111, 111, 113, 113, 136, 136, 142, 142, 145, 145, 160, 160, 174, 174, 188, 188, 193, 193, 200, 200, 226, 226, 231, 231, 241, 241, 246, 246, 251, 251, 273, 273, 275, 275, 291, 291, 300, 300, 323, 323, 336, 336, 347, 347, 371, 371, 379, 379, 416, 416, 497, 497, 502, 502], "q = (1/2, 1/2, 0)": [77, 77, 77, 77, 100, 100, 100, 100, 127, 127, 127, 127, 152, 152, 152, 152, 166, 166, 166, 166, 188, 188, 188, 188, 222, 222, 222, 222, 235, 235, 235, 235, 258, 258, 258, 258, 272, 272, 272, 272, 287, 287, 287, 287, 319, 319, 319, 319, 374, 374, 374, 374, 381, 381, 381, 381, 507, 507, 507, 507], "q = (0, 1/2, 1/2)": [85, 85, 87, 87, 90, 90, 94, 94, 125, 125, 125, 125, 141, 141, 145, 145, 167, 167, 170, 170, 182, 182, 194, 194, 214, 214, 218, 218, 232, 232, 243, 243, 256, 256, 259, 259, 267, 267, 277, 277, 280, 280, 286, 286, 328, 328, 333, 333, 370, 370, 371, 371, 378, 378, 387, 387, 502, 502, 507, 507], "q = (1/2, 1/2, 1/2)": [92, 92, 92, 92, 104, 104, 104, 104, 121, 121, 121, 121, 133, 133, 133, 133, 160, 160, 160, 160, 173, 173, 173, 173, 211, 211, 211, 211, 245, 245, 245, 245, 256, 256, 256, 256, 273, 273, 273, 273, 292, 292, 292, 292, 342, 342, 342, 342, 361, 361, 361, 361, 415, 415, 415, 415, 482, 482, 482, 482]}, "dispersion_cm-1": {"(ζ, 0, 0)": {"ζ = 0": [0, 0, 0, 75, 80, 103, 114, 117, 132, 132, 132, 139, 141, 141, 143, 154, 158, 159, 167, 171, 189, 191, 200, 201, 208, 212, 212, 220, 221, 227, 228, 231, 235, 250, 261, 267, 275, 284, 285, 287, 289, 297, 302, 305, 305, 312, 312, 314, 325, 327, 363, 404, 407, 423, 424, 424, 455, 480, 503, 519], "ζ = 1/4*": [41, 46, 86, 86, 97, 99, 105, 110, 117, 119, 121, 131, 135, 143, 149, 154, 161, 161, 166, 185, 186, 187, 188, 197, 206, 212, 221, 224, 228, 229, 236, 239, 240, 241, 257, 267, 271, 274, 276, 282, 287, 293, 298, 311, 317, 317, 324, 328, 331, 338, 356, 381, 399, 412, 418, 418, 478, 487, 503, 515], "ζ = 1/2": [72, 72, 83, 83, 98, 98, 111, 111, 113, 113, 136, 136, 142, 142, 145, 145, 160, 160, 174, 174, 188, 188, 193, 193, 200, 200, 226, 226, 231, 231, 241, 241, 246, 246, 251, 251, 273, 273, 275, 275, 291, 291, 300, 300, 323, 323, 336, 336, 347, 347, 371, 371, 379, 379, 416, 416, 497, 497, 502, 502]}, "(0, ζ, 0)": {"ζ = 0": [0, 0, 0, 75, 99, 103, 114, 117, 125, 132, 132, 141, 141, 143, 154, 158, 159, 161, 167, 168, 189, 191, 200, 201, 207, 212, 218, 220, 221, 227, 228, 235, 247, 250, 260, 261, 270, 275, 284, 285, 289, 297, 302, 305, 312, 312, 314, 319, 325, 327, 360, 404, 412, 416, 424, 424, 455, 480, 503, 506], "ζ = 1/4*": [28, 31, 60, 71, 86, 98, 101, 109, 122, 135, 137, 144, 146, 147, 150, 154, 166, 168, 175, 176, 186, 191, 195, 201, 203, 204, 209, 215, 225, 231, 235, 243, 252, 253, 257, 260, 269, 278, 283, 287, 287, 294, 296, 305, 305, 312, 319, 322, 324, 336, 348, 393, 412, 415, 420, 423, 468, 489, 502, 502], "ζ = 1/2": [54, 54, 61, 61, 94, 94, 108, 108, 111, 111, 140, 140, 149, 149, 158, 158, 174, 174, 181, 181, 193, 193, 196, 196, 197, 197, 201, 201, 230, 230, 244, 244, 251, 251, 265, 265, 273, 273, 285, 285, 288, 288, 302, 302, 309, 309, 312, 312, 334, 334, 364, 364, 414, 414, 421, 421, 489, 489, 499, 499]}, "(0, 0, ζ)": {"ζ = 0": [0, 0, 0, 75, 80, 103, 114, 117, 125, 132, 132, 139, 141, 141, 143, 158, 159, 167, 168, 168, 189, 191, 200, 205, 207, 212, 212, 221, 227, 228, 230, 231, 235, 253, 260, 261, 270, 275, 284, 285, 287, 289, 297, 302, 305, 312, 314, 325, 327, 352, 360, 404, 407, 416, 423, 424, 455, 480, 503, 511], "ζ = 1/4*": [37, 46, 79, 87, 88, 105, 106, 112, 115, 117, 123, 130, 141, 142, 147, 151, 153, 156, 172, 179, 181, 196, 197, 201, 209, 211, 220, 222, 229, 232, 234, 239, 240, 242, 252, 268, 271, 272, 277, 282, 283, 284, 290, 296, 313, 322, 334, 339, 340, 354, 355, 380, 398, 405, 416, 420, 480, 486, 502, 508], "ζ = 1/2": [71, 71, 84, 84, 94, 94, 111, 111, 116, 116, 119, 119, 147, 147, 156, 156, 157, 157, 160, 160, 181, 181, 198, 198, 209, 209, 226, 226, 230, 230, 236, 236, 244, 244, 252, 252, 276, 276, 281, 281, 282, 282, 289, 289, 329, 329, 344, 344, 353, 353, 370, 370, 377, 377, 417, 417, 498, 498, 498, 498]}}, "density_of_states": {"bin_width_cm-1": 40, "percent_of_modes": [0, 3, 12, 13, 12, 11, 14, 10, 9, 5, 5, 1, 6]}, "mean_frequency_cm-1": 244, "mean_frequency_by_element_cm-1": {"Na": 183, "Co": 225, "F": 270}, "debye_temperature_of_the_mean_frequency_K": 467, "widest_gap_cm-1": 31, "branch_groups": [{"branches": 56, "range_cm-1": [0, 424], "kinetic_energy_percent": {"F": 58, "Na": 21, "Co": 21}}, {"branches": 4, "range_cm-1": [455, 519], "kinetic_energy_percent": {"F": 89}}], "zero_point_energy_meV_per_atom": 45.3, "vibrational_free_energy_meV_per_atom": {"50 K": 45, "100 K": 43, "200 K": 30, "298 K": 8, "600 K": -100, "1000 K": -302}, "vibrational_entropy_J_per_K_mol_atoms": {"50 K": 1.7, "100 K": 6.8, "200 K": 17.4, "298 K": 25.6, "600 K": 41.9, "1000 K": 54.3}, "isochoric_heat_capacity_J_per_K_mol_atoms": {"50 K": 4.0, "100 K": 11.3, "200 K": 19.1, "298 K": 21.9, "600 K": 24.1, "1000 K": 24.6}, "isochoric_specific_heat_at_298_K_J_per_g_K": 0.788, "mean_on_site_force_constant_N_per_m": {"Na": 52, "Co": 217, "F": 98}, "rms_displacement_along_one_axis_at_298_K_Å": {"Na": 0.128, "Co": 0.082, "F": 0.115}, "rms_displacement_along_one_axis_at_0_K_Å": {"Na": 0.069, "Co": 0.041, "F": 0.066}, "rms_displacement_by_axis_at_298_K_Å": {"Na": {"a": 0.116, "b": 0.146, "c": 0.121}, "Co": {"a": 0.079, "b": 0.084, "c": 0.083}, "F": {"a": 0.112, "b": 0.12, "c": 0.114}}}, "structure": {"cell": {"a": 5.612, "b": 7.722, "c": 5.406}, "sites": [["Na", "4c", 0.0615, 0.25, 0.4858], ["Co", "4a", 0, 0, 0], ["F", "4c", 0.4549, 0.25, 0.6135], ["F", "8d", 0.1971, 0.5568, 0.6931]], "relaxed_in": "r²SCAN+U (U = 2.3 eV on Co)", "starting_structure": "a measured one from the Crystallography Open Database"}, "ground_state": {"method": "r²SCAN+U", "program": "dft", "energy_above_hull_meV_per_atom": 0, "magnetic_order": "antiferromagnetic"}, "notes_on_the_results": {"notes": ["The zone's boundary is listed only where a wave doubles the cell. The softest mode there has 42% of its kinetic energy on F, 41% on Co and 16% on Na, and moves the atoms mostly along c. F moves furthest.", "The forces are those of its calculated antiferromagnetic order at 0 K."]}, "run_times": {"this_property": ["r²SCAN+U single point, 81 runs (spin-polarised): from 17 s (20 atoms, 64 k-points) to 96 s (40 atoms, 32 k-points) on 16 vCPUs, summing to 77 min.", "PBEsol+U single point, 4 runs (20 atoms, spin-polarised): from 8 s (24 k-points, light settings) to 13 s (36 k-points) on 4 vCPUs (AMD EPYC), summing to 41 s.", "PBEsol+U single point (20 atoms, 180 k-points, spin-polarised): 21 s on 16 vCPUs (AMD EPYC).", "PBEsol+U search for the lowest filling of the orbitals, 2 runs (20 atoms, 18 k-points, spin-polarised, light settings): 10 s to 3.2 min each on 4 vCPUs (AMD EPYC).", "PBEsol+U relaxation (20 atoms, 36 k-points, spin-polarised, 6 steps): 12 s on 16 vCPUs (AMD EPYC).", "PBEsol+U single point with band energies, 2 runs (20 atoms, 180 k-points, spin-polarised): 14 s (bands at 10 k-points) and 23 s (bands at 101 k-points) on 16 vCPUs (AMD EPYC).", "PBEsol+U DFPT permittivity and Born charges with their ground state (20 atoms, 36 k-points, further k-points of its own for the field's response, spin-polarised): 99 s on 16 vCPUs (AMD EPYC).", "phonopy, phonon spectrum and thermal properties from given force constants (20 atoms): 4 s on 4 vCPUs (AMD EPYC).", "phonopy, phonon density of states from given force constants (20 atoms): 3 s on 4 vCPUs (AMD EPYC).", "phonopy, phonon dispersion from given force constants (20 atoms): 2 s on 4 vCPUs (AMD EPYC).", "Together these used 21 vCPU-hours."]}}